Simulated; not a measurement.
{"formula": "Fe5Se4", "space_group": "I4/m", "property": "altermagnetism and spin splitting", "method": {"name": "r²SCAN", "program": "dft", "known_error": "Its classing of a given order agreed with a second analysis for all 137 antiferromagnets in our tests, so it is as sure as the calculated order and structure."}, "notes": ["In the calculated order, spins are parallel out to 3.47 Å, and opposed in all of the Fe2–Fe2 pairs at 3.58 Å and in none of the Fe1–Fe1 pairs at 3.90 Å. An element's sites are numbered as they come in the structure. The real crystal's pattern can be another.", "The remaining notes are on the crystal's structure and ground state.", "r²SCAN can give a metal moments that are too large, or that the real one lacks, and can choose the wrong order.", "r²SCAN puts the magnetic metals Cr, Fe and Co too low in energy beside many of their compounds, so this crystal's energy above the hull may be too high."], "values": {"is_altermagnet": false, "largest_spin_moment_within_a_sphere_μB": 3.04}, "structure": {"cell": {"a": 8.866, "c": 3.903}, "sites": [["Fe", "2a", 0, 0, 0], ["Fe", "8h", 0.3335, 0.3971, 0], ["Se", "8h", 0.0678, 0.2725, 0]], "relaxed_in": "r²SCAN", "starting_structure": "a calculated one from the Alexandria database"}, "ground_state": {"method": "r²SCAN", "program": "dft", "energy_above_hull_meV_per_atom": 100, "magnetic_order": "antiferromagnetic"}, "notes_on_the_results": {"notes": ["It isn't an altermagnet, since a translation takes one spin's atoms to the other's, which makes the two spins' bands the same at every k-point. None of the orders that were searched is one."]}}